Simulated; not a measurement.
{"formula": "La2Mo2O7", "space_group": "I4_1/a", "property": "magnetic ordering temperature, exchange couplings and magnons", "method": {"name": "r²SCAN+U (U = 2.7 eV on Mo) fit to collinear orders' energies, with a classical Monte Carlo", "program": "The DFT code and UppASD 6.0.2", "known_error": "On oxides and fluorides with a U it was mostly too low, and came within a quarter of the measured ordering temperature for 7 of 9 in our first test but only 1 of 11 in a second, where it gave 0.1 to 2 times the measured one, and it was far too high for a ferromagnetic iodide."}, "notes": ["The couplings are from the energies of collinear orders, with the relaxed crystal held. 14 runs were made, in cells of up to 44 atoms. The k-meshes have 32 to 64 points.", "The Curie–Weiss temperature is much rougher than an ordering temperature, and can have the wrong sign where couplings compete.", "A coupling's neighbours are the number of such pairs that an atom of its first site has, on average.", "With the same couplings, quantum spins S would have mean-field and Curie–Weiss temperatures (S + 1)/S times as large as these classical ones.", "With a U the couplings and magnons may still be too strong. Classical spins order too low, which can hide that in the temperature.", "The remaining notes are on the crystal's structure and ground state.", "The gap in r²SCAN+U may be too narrow, but a U on Mo or W can also open a gap in a crystal that is really a metal.", "r²SCAN+U can choose the wrong magnetic order, or give one to a crystal that really has none.", "With a U, an order of the d orbitals can distort a crystal far more than it really does."], "values": {"curie_temperature_K": 181, "mean_field_temperature_K": 273, "curie_weiss_temperature_K": 273, "model_keeps_the_order": true, "magnon_bandwidth_meV": 99, "spin_wave_stiffness_meV_Å2": 168, "exchange_stiffness_pJ_per_m": 1.8, "mean_spins_with_what_they_induce_μB": {"Mo": 2.0}, "chief_couplings": [{"pair": "Mo–Mo", "distance_Å": 3.76, "neighbours": 6, "J_meV": 11.7}, {"pair": "Mo–Mo", "distance_Å": 6.51, "neighbours": 4, "J_meV": -0.22}, {"pair": "Mo–Mo", "distance_Å": 6.51, "neighbours": 4, "J_meV": 0.14}, {"pair": "Mo–Mo", "distance_Å": 7.51, "neighbours": 2, "J_meV": 0.3}]}, "structure": {"origin_choice": 2, "cell": {"a": 7.515, "c": 10.624}, "sites": [["La", "8c", 0, 0, 0], ["Mo", "8d", 0, 0, 0.5], ["O", "4a", 0, 0.25, 0.125], ["O", "8e", 0, 0.25, 0.4219], ["O", "16f", 0.204, 0.0441, 0.6319]], "relaxed_in": "r²SCAN+U (U = 2.7 eV on Mo)", "starting_structure": "a calculated one from the Alexandria database"}, "ground_state": {"method": "r²SCAN+U", "program": "dft", "energy_above_hull_meV_per_atom": 0, "magnetic_order": "ferromagnetic"}, "notes_on_the_results": {"notes": ["They are fitted to E = −Σ J e·e over pairs of unit vectors, so a positive J favours parallel spins. There are 7 couplings, out to 7.5 Å, which take in those of longer bonds. Of the couplings, 2 are too small to tell from none, and taken as none. The fit misses the energies by 0.05 meV per spin, where those energies span 50 meV per spin.", "All of one atom's couplings add up to: Mo +70.5 meV.", "In the model this order is stable against every small turn, so no spiral, canting or other order lies lower.", "The magnons are from linear spin-wave theory without anisotropy. Their stiffness is the geometric mean of three principal values that run from 160 to 190 meV Å².", "The remaining notes are on the crystal's structure and ground state.", "The crystal's relaxation began in space group Fd-3m with 22 atoms in the primitive cell, and didn't keep that symmetry.", "The gap depends on the magnetic order: on the k-points of the final runs in r²SCAN+U, an order with opposed spins at +16.7 meV per Mo has a gap about 0.3 eV wider than the given order's."]}, "run_times": {"this_property": ["r²SCAN+U single point, 13 runs (spin-polarised): from 16 s (22 atoms, 4×4×4 k-mesh) to 1.9 min (44 atoms, 32 k-points) on 16 vCPUs, summing to 8.5 min.", "r²SCAN+U single point (22 atoms, 4×4×4 k-mesh, spin-polarised): 23 s on 4 vCPUs (AMD EPYC).", "UppASD, classical Heisenberg Monte Carlo temperature scan with the model's ground state and spin waves (4 spins and 32 couplings per cell, supercells of some thousands of spins): 19 s on 16 vCPUs (AMD EPYC).", "Together these used 2.4 vCPU-hours."]}}